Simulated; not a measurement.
{"formula": "K8Na3Tl13", "space_group": "R-3m", "property": "surface energy and work function", "of": {"face": "(0 1 -1 2)", "termination": "half a plane of Na, with K at 0.15 Å beneath it as cut"}, "method": {"name": "r²SCAN on a slab", "program": "dft", "known_error": "In our r²SCAN tests, work functions were 0.2 eV too low on average and up to 0.7 (37 faces of 16 crystals), and five elements' mean surface energies within 21% of measurement; compounds' are untested."}, "notes": ["The surface stress is rough: in our test on one face of a metal, it went from 0.8 to 1.9 N/m with the mesh and the thickness.", "The cut leaves half of one plane on each side, and a face that ends in a whole plane can have very different values.", "The cut breaks 16.0 K–Tl (3.57 to 3.86 Å), 5.3 K–Na (3.64 to 4.10 Å), 5.3 Na–Tl (3.16 to 3.34 Å) and 3.6 K–K (3.86 to 4.00 Å) bonds per nm², for the two new faces together.", "The slab is bare and stoichiometric. A learned potential (PET-OMat) chose its cut and starting positions, from which r²SCAN relaxed it. A reconstruction may have been missed, and no other thickness was tried.", "The values leave out spin–orbit coupling."], "caution": "Some of these results are doubtful; see the notes after them.", "structure": {"cell": {"a": 11.127, "c": 23.388}, "sites": [["K", "6c", 0, 0, 0.2398], ["K", "18h", 0.1334, 0.8666, 0.4143], ["Na", "9d", 0.5, 0, 0.5], ["Tl", "3a", 0, 0, 0], ["Tl", "18h", 0.1085, 0.8915, 0.1057], ["Tl", "18h", 0.165, 0.835, 0.6905]], "relaxed_in": "r²SCAN", "starting_structure": "a calculated one from the Materials Cloud three-dimensional crystals database, as copied in the data set Massive Atomic Diversity", "slab": {"atoms": 48, "thickness_A": 14.9, "surface_cell": {"a": 10.1, "b": 11.13, "gamma": 90.0}}}, "values": {"surface_energy_J_per_m2": 0.33, "work_function_eV": 2.28, "tensile_surface_stress_averaged_over_directions_N_per_m": 0.2, "outer_atoms_move_out_from_slab_middle_A": {"Na": 0.15}}, "ground_state": {"method": "r²SCAN", "program": "dft", "energy_above_hull_meV_per_atom": 0, "magnetic_order": "none"}, "notes_on_the_results": {"notes": ["Relaxing moves Na atoms by up to 1.1 Å, so the values are of a face that has rearranged, and may no longer end as it was cut.", "The atoms of so soft a crystal can stay where the learned potential left them, with forces under the limit, so the outer atoms' moves are unsure.", "Another cut of this face gives 0.33 J/m², as the mean of its two sides."]}, "run_times": {"this_property": ["The learned potential PET-OMat, first guess at the structure, which DFT may not use (24 atoms): 8 s on 4 vCPUs (AMD EPYC).", "The learned potential PET-OMat, screening and relaxations of candidate slabs, 3 runs (at most 112 atoms): from 1.7 min (1 face) to 5.5 min (13 faces) on 16 vCPUs (AMD EPYC), summing to 9.4 min.", "r²SCAN relaxation in a fixed cell, 6 runs (cell with vacuum): from 80 s (48 atoms, 16 k-points, 6 steps) to 7.6 min (96 atoms, 8 k-points, 11 steps) on 16 vCPUs (AMD EPYC), summing to 19 min.", "r²SCAN single point, 11 runs: from 50 s (24 atoms, 225 k-points) to 4.9 min (96 atoms, 18 k-points, cell with vacuum) on 16 vCPUs (AMD EPYC), summing to 22 min.", "Together these used 14 vCPU-hours.", "These runs were for 6 cuts of its faces together."]}}